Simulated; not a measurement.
{"formula": "SbOF3", "space_group": "P-1", "property": "point defect", "of": {"defect": "interstitial H"}, "method": {"name": "DD-RSH-CAM supercell at one k-point, with the atoms held where r²SCAN+rVV10 left them after a search in PBEsol, and corrected for its size", "program": "Our DFT code for the hybrid's energies, with VASP 6.6.1 for the search and the defect's orbitals, our DFT code for the band gap and the permittivities, and pydefect 0.10.1 for the correction", "known_error": "This sort of defect wasn't checked systematically, but donors' levels deeper than 0.1 eV were 0.4 eV from measured ones on average, and anion vacancies' 0.2 eV. Those checks against measurement, and any on this hybrid's levels in the notes, took its energies from VASP, and weren't repeated with our DFT code's, which are used here."}, "notes": ["Charges from +1 to −1 were calculated, in a supercell of 60 atoms whose images lie 9.6 Å apart. There, at one mean-value k-point, away from Γ, VASP relaxed twelve defect structures with PBEsol, and then, with r²SCAN+rVV10, the best at each charge that the defect held. A relaxation stops, often at its first step in the second functional, once it is predicted to gain under 4 meV more in the first or 8 meV in the second, and that gain is counted. One that runs out of steps may have up to 50 meV left. The size correction (after Kumagai and Oba) uses a static permittivity of 2.9 to 7.2 by axis.", "Only its likeliest places were calculated, so a lower one may have been missed. Only the nearest neighbours are listed, so longer bonds may be left out.", "In our tests on nine oxides of Zn, Cd or main-group metals, DD-RSH-CAM's gap was always wider than the measured one, by 0.7 eV on average. So this gap may be too wide, and levels may lie nearer one edge or both than is given.", "The remaining notes are on the crystal's structure and ground state.", "The gap of a halide in r²SCAN+rVV10 is typically 25 to 35% too narrow, by our tests."], "caution": "Some of these results are doubtful; see the notes after them.", "values": {"host_band_gap_eV": 8.5, "stable_charges": [1, -1], "transition_levels": [{"charges": "+1/-1", "above_valence_band_eV": 6.22, "below_conduction_band_eV": 2.28}]}, "structure": {"cell": {"a": 5.428, "b": 7.787, "c": 8.277, "alpha": 95.44, "beta": 115.02, "gamma": 100.42}, "sites": [["Sb", "2i", 0.0284, 0.0281, 0.2103], ["Sb", "2i", 0.0877, 0.3159, 0.5736], ["O", "2i", 0.0314, 0.7688, 0.6785], ["O", "2i", 0.1288, 0.8903, 0.3969], ["F", "2i", 0.0641, 0.8587, 0.0159], ["F", "2i", 0.184, 0.4475, 0.8003], ["F", "2i", 0.2336, 0.559, 0.5192], ["F", "2i", 0.3437, 0.1038, 0.9061], ["F", "2i", 0.4011, 0.1293, 0.2699], ["F", "2i", 0.4458, 0.2766, 0.6463]], "relaxed_in": "r²SCAN+rVV10", "starting_structure": "a calculated one from the Alexandria database"}, "ground_state": {"method": "r²SCAN+rVV10", "program": "our DFT code", "energy_above_hull_meV_per_atom": 33, "magnetic_order": "none"}, "notes_on_the_results": {"notes": ["VASP then ran DD-RSH-CAM on four of the defect's structures and on the perfect cell, with the atoms held. Those are the states that were stable in r²SCAN or might become so, and the hybrid hasn't tested any other charge. The valence-band top is the perfect cell's highest level, moved by r²SCAN's step from its k-point to the true top, and the gap of 8.5 eV is DD-RSH-CAM's by our DFT code. These values leave out spin–orbit coupling, which hardly changes the ground state's gap. DD-RSH-CAM's share of exact exchange falls from 100% at short range to 44% at long range, which is the inverse of the crystal's electronic permittivity, and is half way between at 0.4 Å. Our DFT code then ran each of VASP's DD-RSH-CAM supercells again, with its own PAW files, starting from VASP's spins, and sought no other spin. The hybrid's energies and forces, the potentials for its size corrections and the perfect cell's levels are all our DFT code's. VASP's runs give only the shapes and heights of the defect's orbitals, which decide whether a state counts, and the atoms' shares of the spin.", "As the Fermi level rises through the gap, the defect's charge goes from +1 to −1. (+1/−1) lies 6.22 eV above the valence-band top and 2.28 eV below the conduction-band bottom. It takes more than one electron at once (negative U), and there the charge 0 lies 0.50 eV higher.", "Counting from the valence-band top, the study from r²SCAN+rVV10's energies, in HSE06's gap of 4.9 eV, has (+1/−1) at 3.71 eV. That puts (+1/−1) 1.18 eV below HSE06's conduction-band bottom.", "At a charge of +1, it has 1 O at 1.00 Å. At a charge of −1, it has 1 O at 0.99 Å, and one F atom has moved 1.2 Å away from it.", "At a charge of −1, DD-RSH-CAM leaves a force of 1.5 eV/Å, net of any in the perfect cell, on an atom, so that state might gain up to some tenths of an eV by relaxing.", "In r²SCAN+rVV10 the lowest state at a charge of −1 came from the proton's own structure, and lies 0.22 eV below the best from the other starting structures. From +1 to that state the H stays bonded to O, and one Sb–F bond lengthens from 2.00 to 2.92 Å.", "The remaining notes are on the crystal's structure and ground state.", "The crystal's relaxation moved far from the starting structure.", "Another structure of this formula, one built by analogy with a form of IOF₃, in space group P2_12_12_1, whose strongest bonds, judged by their lengths, form a three-dimensional network, lies 27 meV per atom below the crystal."]}, "run_times": {"this_property": ["Our DFT code, r²SCAN DFPT permittivity and Born charges with their ground state (20 atoms, 40 k-points, further k-points of its own for the field's response): 40 s on 16 vCPUs (AMD EPYC).", "Our DFT code, RPA@r²SCAN dielectric matrix at one q-point with its ground state (20 atoms, 2 k-points, 1,276 empty bands, 150 eV screening cutoff): 44 s on 16 vCPUs (Intel Xeon).", "Our DFT code, DD-RSH-CAM single point (20 atoms, 18 k-points): 66 s on 16 vCPUs (Intel Xeon).", "Our DFT code, DD-RSH-CAM's screened stand-in single point with band energies (20 atoms, 18 k-points, bands at 1 k-point): 58 s on 16 vCPUs (AMD EPYC).", "Our DFT code, r²SCAN single point (20 atoms, 40 k-points): 17 s on 4 vCPUs (AMD EPYC).", "Our DFT code, r²SCAN single point (20 atoms, 140 k-points): 16 s on 16 vCPUs (AMD EPYC).", "Our DFT code, r²SCAN single point with band energies, 2 runs (20 atoms, 40 k-points): 8 s (bands at 14 k-points) and 24 s (bands at 128 k-points) on 16 vCPUs (AMD EPYC).", "Our DFT code, HSE06 single point with band energies (20 atoms, 18 k-points, bands at 1 k-point): 51 s on 16 vCPUs (AMD EPYC).", "Our DFT code, r²SCAN single point with band energies (20 atoms, 72 k-points, bands at 4 k-points): 8 s on 16 vCPUs (AMD EPYC).", "Our DFT code, r²SCAN DFPT Γ-point phonons, permittivity and Born charges with their ground state (20 atoms, 40 k-points, further k-points of its own for the field's response): 82 s on 16 vCPUs (Intel Xeon).", "pydefect, finite-size charge corrections, 19 runs: 2 to 3 s each on 4 vCPUs, summing to 47 s.", "Our DFT code, DD-RSH-CAM single point of a supercell, 5 runs (1 k-point): from 4.0 min (61 atoms, spin-polarised) to 6.5 min (61 atoms) on 4 vCPUs (Intel Xeon), summing to 27 min.", "Its runs, timed or not, include those on the perfect crystal, and the semilocal search for the defect's structures."]}}